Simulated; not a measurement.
{"formula": "C6H6BBrO2", "space_group": "P-1", "property": "band gap under pressure", "method": {"name": "r²SCAN+rVV10, from cells of slightly less and more volume with the shape and atoms relaxed, at 0 K", "program": "dft", "known_error": "In our tests of r²SCAN on nine mostly stiff crystals without moments, the gap's dE/d ln V was on average 1.0 eV from the measured one and its dE/dP 7 meV per GPa, though a soft crystal's error per GPa can be many times that."}, "notes": ["Its molecules, chains or layers are only weakly bound to one another, so the modulus, and any slope per GPa, is rough.", "The remaining notes are on the crystal's structure and ground state.", "In a crystal of molecules, the gap in r²SCAN+rVV10 was typically 35 to 45% narrower than by G₀W₀ in our tests."], "structure": {"cell": {"a": 4.954, "b": 7.109, "c": 10.614, "alpha": 106.31, "beta": 96.27, "gamma": 99.84}, "sites": [["C", "2i", 0.0216, 0.1464, 0.1857], ["C", "2i", 0.0499, 0.8608, 0.3178], ["C", "2i", 0.1911, 0.1576, 0.7686], ["C", "2i", 0.2024, 0.0138, 0.8336], ["C", "2i", 0.26, 0.1593, 0.2744], ["C", "2i", 0.276, 0.0181, 0.3408], ["H", "2i", 0.2339, 0.5741, 0.9909], ["H", "2i", 0.3671, 0.2799, 0.784], ["H", "2i", 0.4108, 0.3701, 0.1], ["H", "2i", 0.391, 0.0282, 0.9011], ["H", "2i", 0.463, 0.0306, 0.4081], ["H", "2i", 0.438, 0.2825, 0.2939], ["B", "2i", 0.005, 0.3047, 0.1109], ["O", "2i", 0.2383, 0.4169, 0.0875], ["O", "2i", 0.2475, 0.6655, 0.9359], ["Br", "2i", 0.0732, 0.6639, 0.4063]], "relaxed_in": "r²SCAN+rVV10", "starting_structure": "a measured one from the Crystallography Open Database"}, "values": {"gap_slope_with_pressure_meV_per_GPa": -116, "gap_slope_with_log_volume_eV": 1.32, "least_direct_gap_slope_with_log_volume_eV": 1.65, "hydrostatic_bulk_modulus_GPa": 11.4}, "ground_state": {"method": "r²SCAN+rVV10", "program": "dft", "energy_above_hull_meV_per_atom": 182, "band_gap_eV": 3.82, "magnetic_order": "none"}, "notes_on_the_results": {"notes": ["With 2% less and more volume (steps of 0.02 in ln V), and the shape and atoms relaxed, the pressure changes by +0.25 and −0.21 GPa, which is a bulk modulus of 11.4 GPa. Each 1% of volume changes a by 0.10%, b by 0.21% and c by 0.54%, and the angles too.", "The r²SCAN+rVV10 gap changes by −27 meV when squeezed and by +26 meV when stretched, so dE/d ln V is 1.32 eV and dE/dP is −116.0 meV per GPa.", "The least direct gap changes by −33 meV when squeezed and by +33 meV when stretched, so its dE/d ln V is 1.65 eV and its dE/dP is −145.3 meV per GPa.", "The remaining notes are on the crystal's structure and ground state.", "Its volume ends 7% smaller than in the measured structure from which it began. The calculation leaves out thermal and zero-point expansion."]}, "run_times": {"this_property": ["r²SCAN+rVV10 relaxation in a fixed cell, 11 runs (32 atoms, 120 k-points): from 13 s (4 steps) to 55 s (7 steps) on 16 vCPUs, summing to 6.2 min.", "r²SCAN+rVV10 single point with band energies, 3 runs (32 atoms, 30 k-points): from 13 s (bands at 89 k-points) to 69 s (bands at 83 k-points) on 16 vCPUs (Intel Xeon), summing to 98 s.", "Together these used 2.1 vCPU-hours."]}}